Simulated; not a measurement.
{"material": "TiN(001) on N-ended TaN(11−21) (ε-TaN structure)", "family": "metal films on conducting carbides and nitrides", "design": {"metal": "TiN(001)", "substrate": "epsilon-TaN(11-21):N"}, "interface": "TiN(001) on N-ended TaN(11−21) (ε-TaN structure)", "metal_structure": "rock salt", "model": "A clean film on a clean face, at 0 K. It is strained to a common cell with at least six of its atoms to a layer, and never to a smaller one or a multiple of that, even where the two lattices match, so it usually meets the face at many different sites. The work of adhesion is the work to part them, or twice the metal's surface energy if that is less. The contact angle follows from it by the Young–Dupré equation.", "method": "r²SCAN+rVV10 with PAW at 450 eV, in the DFT code. The learned potential PET-MAD searched for the face's reconstruction and the film's placing, and DFT relaxed the lowest that it found, with the ceramic's lower half held and the film's outer layers rigid. There is no dipole correction. Each material's crystal and surface energy, and an insulator's band edges, were calculated once beforehand, and aren't among this design's timed runs.", "check_against_measurements": {"summary": "The work of adhesion was compared with published wetting, mostly read at second hand (Samsonov 1980, Xiao 1996, Nicholas 1998, Frage 2002, and others). Nearly all is of liquid drops, whose works were divided by 0.78, the median ratio of the liquids' measured tensions to the calculated surface energies. Only six pairs on these crystals were scored, too few for a verdict. Changes between Ag, Cu, Co and Ni on TiN were 0.89 J/m² off, against 1.68 for predicting none. The one change of substrate was 2.7 J/m² off, against a single doubtful angle for Co on ZrN, so the least change is supported only for a change of metal. On TiN and TiC, Ag, Cu, Co and Sn came out 0.5 to 1.2 J/m² too high. Pairs that reacted in the laboratory or were disputed were left out, though some are allowed here, such as Co on TiC. The angle was not scored, and the height is unchecked. Those six are all on the rock salt structure. Two that were found later, Cu on Mo₂C and Ag on Ti₂SnC, were missed by 0.1 and 0.2 J/m². The second was calculated to wet fully, so its value is just twice silver's surface energy. The other structures are unchecked, as are films of Sb, Bi and compounds.", "properties": {"work of adhesion": {"bar": "missed, with an error in a change of 1.30 J/m² where at most 0.45 was allowed, on 4 independent changes where 8 were needed", "least_change_taken_as_resolved": "1.5 J/m²"}}}, "warnings": ["This face's ending names its highest atoms, or an ionic crystal's highest cation, which needn't make up its whole outer plane.", "The film is perfectly ordered, and none of its elements is let gather at a face. Its contact angle is only formal."], "caution": "Some of these results are doubtful; see the notes after them.", "work_of_adhesion_J_per_m2": 2.13, "work_to_part_J_per_m2": 2.13, "work_to_part_before_sides_relax_J_per_m2": 4.28, "work_to_part_by_PET_MAD_J_per_m2": 1.51, "given_back_as_sides_relax_J_per_m2": {"film": 1.43, "ceramic": 0.72}, "contact_angle_degrees": 79, "metal_surface_energy_J_per_m2": 1.78, "ceramic_surface_energy_mean_of_both_faces_J_per_m2": 3.29, "first_layer_above_highest_ceramic_atom_angstrom": 1.78, "first_layer_to_nearest_ceramic_atom": {"N–Ta": {"least_angstrom": 2.1, "mean_angstrom": 2.83, "film_atoms": 8, "film_atoms_near_the_least": 2, "near_means_within_angstrom": 0.35}, "N–N": {"least_angstrom": 2.44, "mean_angstrom": 2.75, "film_atoms": 8, "film_atoms_near_the_least": 5, "near_means_within_angstrom": 0.35}, "Ti–Ta": {"least_angstrom": 2.71, "mean_angstrom": 2.88, "film_atoms": 8, "film_atoms_near_the_least": 8, "near_means_within_angstrom": 0.35}, "Ti–N": {"least_angstrom": 1.93, "mean_angstrom": 2.28, "film_atoms": 8, "film_atoms_near_the_least": 5, "near_means_within_angstrom": 0.35}}, "in_the_top_angstrom_of_a_cell_of_the_bare_face": "2 N and 1 Ta", "area_angstrom2": 70.0, "film_principal_strains": [0.0455, -0.0623], "angle_as_laid_between_film_shortest_in_plane_bond_and_face_shortest_repeat_degrees": 33.9, "k_mesh": [4, 2, 1], "crystals": ["TaN is indexed in P-62m, with a = 5.189 Å, c = 2.904 Å, as DFT relaxed it. It started from the Crystallography Open Database's entry 2106407, which PET-MAD relaxed first."], "structure_relaxed_by_PET_MAD": {"cell_angstrom": [[5.946, 0.0, 0.0], [1.691, 11.772, 0.0], [0.0, 0.0, 27.672]], "elements": ["Ta", "Ta", "N", "N", "N", "N", "N", "N", "Ta", "Ta", "Ta", "Ta", "Ta", "Ta", "N", "N", "N", "N", "N", "N", "Ta", "Ta", "Ta", "Ta", "Ta", "Ta", "N", "N", "N", "N", "N", "N", "Ta", "Ta", "Ta", "Ta", "Ta", "Ta", "N", "N", "N", "N", "N", "N", "Ta", "Ta", "Ta", "Ta", "Ta", "Ta", "N", "N", "N", "N", "N", "N", "Ta", "Ta", "Ta", "Ta", "Ti", "Ti", "Ti", "Ti", "Ti", "Ti", "Ti", "Ti", "N", "N", "N", "N", "N", "N", "N", "N", "Ti", "Ti", "Ti", "Ti", "Ti", "Ti", "Ti", "Ti", "N", "N", "N", "N", "N", "N", "N", "N", "Ti", "Ti", "Ti", "Ti", "Ti", "Ti", "Ti", "Ti", "N", "N", "N", "N", "N", "N", "N", "N", "Ti", "Ti", "Ti", "Ti", "Ti", "Ti", "Ti", "Ti", "N", "N", "N", "N", "N", "N", "N", "N"], "positions_angstrom": [[5.674, 7.119, 13.634], [5.377, 1.286, 13.653], [3.05, 10.228, 13.594], [1.784, 4.337, 13.778], [5.351, 9.025, 13.901], [4.196, 2.858, 13.82], [5.552, 11.732, 13.371], [4.305, 5.61, 13.423], [6.972, 10.104, 13.108], [5.811, 4.137, 13.224], [2.402, 6.387, 13.169], [1.894, 0.3, 12.963], [3.991, 9.053, 12.174], [2.902, 3.364, 12.369], [6.618, 5.985, 11.859], [5.986, 0.06, 11.797], [5.776, 9.79, 11.332], [4.772, 3.844, 11.366], [3.024, 7.413, 11.369], [2.335, 1.653, 11.38], [6.952, 7.998, 11.104], [6.163, 2.108, 11.101], [4.591, 5.979, 11.174], [3.928, 0.133, 11.126], [2.562, 10.78, 10.226], [1.638, 4.945, 10.27], [5.33, 7.573, 9.768], [4.484, 1.687, 9.768], [4.315, 11.439, 9.424], [3.47, 5.553, 9.424], [1.648, 9.128, 9.424], [0.802, 3.241, 9.424], [3.246, 7.691, 9.216], [2.4, 1.805, 9.216], [5.51, 9.653, 9.216], [4.664, 3.767, 9.216], [6.214, 6.555, 8.24], [5.368, 0.669, 8.24], [3.938, 9.183, 7.776], [3.093, 3.297, 7.776], [2.055, 7.197, 7.514], [1.209, 1.311, 7.514], [6.17, 10.76, 7.514], [5.324, 4.874, 7.514], [1.837, 9.338, 7.27], [0.992, 3.452, 7.27], [4.081, 11.279, 7.268], [3.236, 5.393, 7.268], [4.863, 8.114, 6.273], [4.017, 2.227, 6.273], [2.45, 10.895, 5.946], [1.604, 5.009, 5.946], [6.622, 8.833, 5.5], [5.776, 2.947, 5.5], [3.898, 6.472, 5.503], [3.052, 0.586, 5.503], [1.782, 7.023, 5.502], [0.936, 1.137, 5.502], [6.379, 11.007, 5.502], [5.533, 5.121, 5.502], [5.968, 11.665, 15.806], [9.02, 11.571, 15.806], [9.056, 14.497, 15.289], [8.845, 17.279, 15.628], [7.822, 20.678, 15.804], [5.924, 14.534, 15.832], [11.734, 17.418, 15.628], [10.941, 20.636, 15.011], [10.446, 13.072, 15.823], [7.488, 13.106, 15.73], [7.391, 15.944, 15.692], [7.251, 18.778, 15.73], [4.607, 10.179, 15.971], [10.393, 15.927, 15.973], [10.249, 18.765, 15.411], [7.624, 10.113, 15.764], [4.786, 10.137, 17.983], [7.803, 10.104, 17.928], [7.53, 13.08, 17.847], [7.313, 15.972, 17.92], [7.01, 18.874, 17.888], [10.472, 13.08, 17.941], [10.259, 15.974, 17.956], [10.002, 18.906, 17.913], [6.171, 11.606, 17.903], [9.122, 11.607, 17.912], [8.89, 14.521, 17.922], [8.648, 17.444, 17.839], [8.199, 20.418, 17.897], [5.93, 14.523, 17.948], [11.603, 17.46, 17.855], [11.189, 20.4, 17.949], [6.227, 11.579, 20.059], [9.2, 11.579, 20.059], [8.88, 14.522, 20.059], [8.559, 17.466, 20.059], [8.239, 20.408, 20.059], [5.906, 14.522, 20.059], [11.532, 17.466, 20.059], [11.212, 20.408, 20.059], [10.527, 13.051, 20.059], [7.553, 13.051, 20.059], [7.233, 15.994, 20.059], [6.912, 18.937, 20.059], [4.901, 10.108, 20.059], [10.206, 15.994, 20.059], [9.886, 18.937, 20.059], [7.874, 10.108, 20.059], [4.901, 10.108, 22.172], [7.874, 10.108, 22.172], [7.553, 13.051, 22.172], [7.233, 15.994, 22.172], [6.912, 18.937, 22.172], [10.527, 13.051, 22.172], [10.206, 15.994, 22.172], [9.886, 18.937, 22.172], [6.227, 11.579, 22.172], [9.2, 11.579, 22.172], [8.88, 14.522, 22.172], [8.559, 17.466, 22.172], [8.239, 20.408, 22.172], [5.906, 14.522, 22.172], [11.532, 17.466, 22.172], [11.212, 20.408, 22.172]]}, "structure_relaxed_by_DFT": {"cell_angstrom": [[5.946, 0.0, 0.0], [1.691, 11.772, 0.0], [0.0, 0.0, 27.672]], "elements": ["Ta", "Ta", "N", "N", "N", "N", "N", "N", "Ta", "Ta", "Ta", "Ta", "Ta", "Ta", "N", "N", "N", "N", "N", "N", "Ta", "Ta", "Ta", "Ta", "Ta", "Ta", "N", "N", "N", "N", "N", "N", "Ta", "Ta", "Ta", "Ta", "Ta", "Ta", "N", "N", "N", "N", "N", "N", "Ta", "Ta", "Ta", "Ta", "Ta", "Ta", "N", "N", "N", "N", "N", "N", "Ta", "Ta", "Ta", "Ta", "Ti", "Ti", "Ti", "Ti", "Ti", "Ti", "Ti", "Ti", "N", "N", "N", "N", "N", "N", "N", "N", "Ti", "Ti", "Ti", "Ti", "Ti", "Ti", "Ti", "Ti", "N", "N", "N", "N", "N", "N", "N", "N", "Ti", "Ti", "Ti", "Ti", "Ti", "Ti", "Ti", "Ti", "N", "N", "N", "N", "N", "N", "N", "N", "Ti", "Ti", "Ti", "Ti", "Ti", "Ti", "Ti", "Ti", "N", "N", "N", "N", "N", "N", "N", "N"], "positions_angstrom": [[5.72, 7.209, 13.666], [5.422, 1.34, 13.659], [2.985, 10.078, 13.451], [1.845, 4.333, 13.758], [5.356, 9.136, 13.94], [4.214, 2.939, 13.838], [5.529, 11.782, 13.368], [4.362, 5.706, 13.433], [6.911, 10.129, 13.065], [5.839, 4.191, 13.243], [2.395, 6.298, 13.147], [1.843, 0.194, 12.999], [4.009, 9.04, 12.089], [2.952, 3.306, 12.299], [6.652, 5.972, 11.847], [5.972, 0.06, 11.794], [5.768, 9.807, 11.306], [4.787, 3.872, 11.372], [3.024, 7.418, 11.352], [2.301, 1.612, 11.384], [6.936, 7.986, 11.097], [6.146, 2.105, 11.118], [4.62, 5.992, 11.171], [3.915, 0.161, 11.13], [2.554, 10.783, 10.212], [1.644, 4.923, 10.246], [5.33, 7.573, 9.768], [4.484, 1.687, 9.768], [4.315, 11.439, 9.424], [3.47, 5.553, 9.424], [1.648, 9.128, 9.424], [0.802, 3.241, 9.424], [3.246, 7.691, 9.216], [2.4, 1.805, 9.216], [5.51, 9.653, 9.216], [4.664, 3.767, 9.216], [6.214, 6.555, 8.24], [5.368, 0.669, 8.24], [3.938, 9.183, 7.776], [3.093, 3.297, 7.776], [2.055, 7.197, 7.514], [1.209, 1.311, 7.514], [6.17, 10.76, 7.514], [5.324, 4.874, 7.514], [1.837, 9.338, 7.27], [0.992, 3.452, 7.27], [4.081, 11.279, 7.268], [3.236, 5.393, 7.268], [4.863, 8.114, 6.273], [4.017, 2.227, 6.273], [2.45, 10.895, 5.946], [1.604, 5.009, 5.946], [6.622, 8.833, 5.5], [5.776, 2.947, 5.5], [3.898, 6.472, 5.503], [3.052, 0.586, 5.503], [1.782, 7.023, 5.502], [0.936, 1.137, 5.502], [6.379, 11.007, 5.502], [5.533, 5.121, 5.502], [6.022, 11.8, 15.761], [9.049, 11.784, 15.902], [9.059, 14.653, 15.381], [8.894, 17.404, 15.652], [7.942, 20.786, 15.834], [5.982, 14.657, 15.832], [11.796, 17.539, 15.64], [11.093, 20.792, 14.997], [10.496, 13.217, 15.888], [7.546, 13.236, 15.804], [7.444, 16.065, 15.704], [7.326, 18.898, 15.765], [4.686, 10.292, 16.006], [10.429, 16.065, 16.01], [10.31, 18.984, 15.582], [7.729, 10.262, 15.79], [4.816, 10.3, 17.988], [7.832, 10.25, 17.945], [7.563, 13.222, 17.908], [7.358, 16.123, 17.93], [7.158, 18.959, 17.82], [10.515, 13.242, 17.968], [10.29, 16.147, 17.972], [10.143, 19.027, 17.638], [6.204, 11.756, 17.91], [9.169, 11.757, 17.958], [8.932, 14.671, 17.942], [8.733, 17.61, 17.87], [8.214, 20.586, 17.932], [5.969, 14.678, 17.971], [11.67, 17.607, 17.882], [11.184, 20.58, 18.017], [6.269, 11.733, 20.084], [9.242, 11.733, 20.084], [8.921, 14.676, 20.084], [8.601, 17.619, 20.084], [8.28, 20.562, 20.084], [5.948, 14.676, 20.084], [11.574, 17.619, 20.084], [11.254, 20.562, 20.084], [10.568, 13.204, 20.084], [7.595, 13.204, 20.084], [7.274, 16.147, 20.084], [6.954, 19.09, 20.084], [4.942, 10.261, 20.084], [10.248, 16.147, 20.084], [9.927, 19.09, 20.084], [7.916, 10.261, 20.084], [4.942, 10.261, 22.196], [7.916, 10.261, 22.196], [7.595, 13.204, 22.196], [7.274, 16.148, 22.196], [6.954, 19.09, 22.196], [10.568, 13.204, 22.196], [10.248, 16.148, 22.196], [9.927, 19.09, 22.196], [6.269, 11.733, 22.196], [9.242, 11.733, 22.196], [8.921, 14.676, 22.196], [8.601, 17.619, 22.196], [8.28, 20.562, 22.196], [5.948, 14.676, 22.196], [11.574, 17.619, 22.196], [11.254, 20.562, 22.196]]}, "notes_on_the_results": {"warnings": ["The first layer has been pulled out of shape. For 1 of its 8 Ti, the nearest atom of the film's other layers is 3.03 Å away, against 2.11 Å as it was laid. Parting the film just behind that layer wasn't calculated."]}, "run_times": ["search of a film's placings with PET-MAD (124 atoms): 197 s on 16 vCPUs (AMD EPYC).", "r²SCAN+rVV10 relaxation of a slab, 5 runs (60 to 124 atoms): 33 to 491 s each on 16 vCPUs (AMD EPYC)."]}